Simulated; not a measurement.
{"formula": "TlDyTe2", "space_group": "R-3m", "property": "orbital make-up of the electronic states", "method": {"name": "r²SCAN+rVV10, with Löwdin's projections of the states", "program": "our DFT code", "known_error": "In our tests on 61 crystals, our DFT code and VASP agreed within 0.05 eV on a centre and 1 point on a share nine times in ten, but another choice of orbitals often changes a share by 10 to 60% of itself, and typically moves a centre by 0.1 eV, or by 0.3 for an early metal's d and 0.7 for a metal's p."}, "notes": ["Our DFT code projects the states on free atoms' orbitals, made orthogonal by Löwdin's method, and our own script averages over energy, so counts and shares are approximate.", "A shell's centre is the mean energy of the middle 80% of its filled states, over all its element's atoms, and its marks are the means around their 10% and 90% points. Its count includes its share of the bonds, so a formally empty shell has one too.", "Energies are from the valence-band top, and states are counted down to −17 eV. A shell may have gaps between its marks, so its centre is a mean and needn't be a level. Weight in a distant band can pull a mark far out, and the centre too.", "The shares of the highest filled and the lowest empty state are means over any states that are degenerate with them. Those within 0.3 eV can differ, since a flatter band nearby can outweigh that state.", "The rest of the states lies in shells that aren't named, such as most elements' outer s, or in no orbital, as between the atoms. Most metals' empty p shells aren't projected on, so their neighbours' counts and shares take in part of that weight.", "The d shell of Dy is wide enough to take in part of the neighbours' states, so its weight in the filled states can be too high.", "These states are calculated without spin–orbit coupling, which would split Te 5p and Tl 6p.", "The remaining notes are on the crystal's structure and ground state.", "Dy is calculated as trivalent, with its 4f electrons held in the core, so their moment and levels are left out. Its PAW file is pslibrary's, regenerated with an added f projector that was set by agreement with VASP.", "Without spin–orbit coupling, a narrow gap in r²SCAN+rVV10 of a compound of Sb, Te, Hg or Tl can be too wide as well as too narrow.", "With spin–orbit coupling a gap in r²SCAN+rVV10 is usually too narrow, so it needn't be nearer the real one than the gap without.", "The ground state's values with spin–orbit coupling are our DFT code's without it, plus the changes that VASP finds in r²SCAN, since our DFT code can't add it with our PAW files that hold 4f electrons in the core."], "caution": "The crystal's structure or ground state is in some doubt; see the notes after the results.", "structure": {"cell": {"a": 4.399, "c": 24.271}, "sites": [["Tl", "3a", 0, 0, 0], ["Dy", "3b", 0, 0, 0.5], ["Te", "6c", 0, 0, 0.2384]], "relaxed_in": "r²SCAN+rVV10", "starting_structure": "a calculated one from the Materials Project"}, "values": {"filled_shells": {"Tl 6s": {"electrons_per_atom": 1.9, "centre_eV": -5.49, "lower_mark_eV": -6.7, "upper_mark_eV": -1.9}, "Tl 6p": {"electrons_per_atom": 1.0, "centre_eV": null, "lower_mark_eV": null, "upper_mark_eV": -2.2}, "Dy 5d": {"electrons_per_atom": 1.9, "centre_eV": null, "lower_mark_eV": null, "upper_mark_eV": -1.9}, "Te 5s": {"electrons_per_atom": 1.7, "centre_eV": -11.33, "lower_mark_eV": -12.1, "upper_mark_eV": -10.0}, "Te 5p": {"electrons_per_atom": 4.5, "centre_eV": -2.8, "lower_mark_eV": -4.6, "upper_mark_eV": -1.6}}, "shares_within_0.3_eV_of_the_valence_band_top_percent": {"Te 5p": 72, "Tl 6s": 22, "Dy 5d": 2, "Tl 6p": 2, "Te 5s": 1, "the rest": 1}, "shares_within_0.3_eV_of_the_conduction_band_bottom_percent": {"Dy 5d": 78, "Te 5p": 8, "Tl 6p": 2, "Te 5s": 1, "the rest": 10}, "shares_of_the_highest_filled_state_percent": {"Te 5p": 75, "Tl 6s": 23, "Te 5s": 1, "the rest": 1}, "shares_of_the_lowest_empty_state_percent": {"Dy 5d": 79, "Te 5p": 9, "Te 5s": 1, "the rest": 11}}, "ground_state": {"method": "r²SCAN+rVV10", "program": "our DFT code", "energy_above_hull_meV_per_atom": 0, "magnetic_order_without_4f_moments": "none"}, "notes_on_the_results": {"notes": ["Part of Tl 6p lies far down, among the s bands, which pull its lower mark down to −11.4 eV, and can pull its centre too, which comes out at −4.84 eV, so neither is given as a value.", "Part of Dy 5d lies far down, among the s bands, which pull its lower mark down to −9.9 eV, and can pull its centre too, which comes out at −3.41 eV, so neither is given as a value.", "The remaining notes are on the crystal's structure and ground state.", "The ground state's band edges weren't searched for again with spin–orbit coupling, so its gap with that may be too wide."]}, "run_times": {"this_property": ["Our DFT code, r²SCAN+rVV10 single point with density of states (4 atoms, 8×8×8 k-mesh, 15×15×15 k-mesh for the density of states): 13 s on 16 vCPUs (AMD EPYC)."]}}